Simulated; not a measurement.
{"formula": "Ca2RuZnN", "space_group": "P4/mmm", "property": "plasma frequency and Fermi velocity", "method": {"name": "r²SCAN", "program": "The DFT code and BoltzTraP2 26.3.1", "known_error": "In our tests on 28 metals, its plasma frequencies missed the measured ones by 13% in the median and were mostly too high, most of all in the magnets Fe and FeSn, at 1.7 and 2.6 times the measured."}, "notes": ["BoltzTraP2 interpolated the bands from 504 irreducible k-points. The sums over the Fermi surface are at 300 K, without spin–orbit coupling. The plasma frequency is Drude's, unscreened. All electrons are taken to have one mean free path λ, which isn't calculated. Correlations that make electrons heavier are left out."], "values": {"plasma_frequency_eV": 4.4, "rms_fermi_velocity_1e5_m_per_s": 5.6, "resistivity_times_mean_free_path_1e-16_ohm_m2": 15.3, "lowest_plasma_frequency_eV": 3.21, "highest_plasma_frequency_eV": 6.12, "resistivity_times_mean_free_path_along_best_axis_1e-16_ohm_m2": 8.21, "resistivity_times_mean_free_path_along_worst_axis_1e-16_ohm_m2": 26.9}, "structure": {"cell": {"a": 4.968, "c": 3.796}, "sites": [["Ca", "2e", 0, 0.5, 0.5], ["Ru", "1a", 0, 0, 0], ["Zn", "1c", 0.5, 0.5, 0], ["N", "1b", 0, 0, 0.5]], "relaxed_in": "r²SCAN", "starting_structure": "a calculated one from the Alexandria database"}, "ground_state": {"method": "r²SCAN", "program": "dft", "energy_above_hull_meV_per_atom": 86, "magnetic_order": "none"}, "notes_on_the_results": {"notes": ["The plasma frequency is 3.21 eV in the ab plane and 6.12 along c, with a root mean square of 4.40. On their own k-mesh, these sums have 0.44 states per eV and atom at the Fermi level.", "The resistivity times λ is 26.9 × 10⁻¹⁶ Ω m² in the ab plane and 8.21 along c, with a harmonic mean of 15.3."]}, "run_times": {"this_property": ["r²SCAN single point with band energies, 4 runs (5 atoms, 448 k-points): from 8 s (bands at 210 k-points) to 18 s (bands at 320 k-points) on 4 vCPUs (AMD EPYC), summing to 53 s.", "r²SCAN single point with band energies (5 atoms, 448 k-points, bands at 504 k-points): 8 s on 16 vCPUs (AMD EPYC).", "BoltzTraP2, band interpolation and Boltzmann transport, 3 runs (5 atoms, 5 bands): from 8 s (90 irreducible k-points) to 9 s (504 irreducible k-points) on 4 vCPUs (AMD EPYC), summing to 25 s.", "Together these used 7.3 vCPU-minutes."]}}